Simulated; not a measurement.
{"formula": "K3InAs2", "space_group": "Ibam", "property": "electric field gradients and quadrupole couplings", "method": {"name": "r²SCAN+rVV10", "program": "dft", "known_error": "In our tests on 74 crystals, 83 quadrupole couplings of various elements lay typically 10% from the measured ones, and within 25% four times in five, though small ones can be far off."}, "notes": ["The gradients are for atoms at rest. Vzz is the tensor's principal value of largest size. A coupling is the size of eQVzz/h, for the isotope's tabulated quadrupole moment Q (Stone, IAEA, INDC(NDS)-0833, 2021). A site's number counts its element's sites in the structure's order.", "Spin–orbit coupling is left out, which can move the gradients at and beside In. In our tests it moved some heavy elements' by next to nothing, and Bi's in Bi₂Se₃ by over half."], "caution": "Some of these results are doubtful; see the notes after them.", "values": {"sites": {"K1": {"Vzz_1e21_V_per_m2": -2.95, "asymmetry": 0.35, "isotope": "39K", "quadrupole_coupling_size_MHz": 4.31, "highest_NQR_line_MHz": 2.2}, "K2": {"Vzz_1e21_V_per_m2": -2.59, "asymmetry": 0.5, "isotope": "39K", "quadrupole_coupling_size_MHz": 3.77, "highest_NQR_line_MHz": 1.96}, "In": {"Vzz_1e21_V_per_m2": 0.56, "asymmetry": 0.81, "isotope": "115In", "quadrupole_coupling_size_MHz": 10.5, "highest_NQR_line_MHz": 1.65}, "As": {"Vzz_1e21_V_per_m2": -16.2, "asymmetry": 0.03, "Vzz_axis": "at 87° to its shortest bond (to In)", "isotope": "75As", "quadrupole_coupling_size_MHz": 122, "highest_NQR_line_MHz": 60.8}}}, "structure": {"cell": {"a": 7.742, "b": 14.763, "c": 6.914}, "sites": [["K", "4a", 0, 0, 0.25], ["K", "8j", 0.2056, 0.3192, 0], ["In", "4b", 0.5, 0, 0.25], ["As", "8j", 0.1936, 0.6001, 0]], "relaxed_in": "r²SCAN+rVV10", "starting_structure": "a calculated one, made by putting other elements into a structure from the Materials Project or the Crystallography Open Database and relaxing it with the learned potential PET-OMat"}, "ground_state": {"method": "r²SCAN+rVV10", "program": "dft", "energy_above_hull_meV_per_atom": 0, "magnetic_order": "none"}, "notes_on_the_results": {"notes": ["Among the atoms of As, Vzz lies along 2 different directions.", "By Löwdin's projections, As's p orbital along the axis of Vzz holds 1.67 electrons, and the two across it 1.33 each on average. These counts move charge from anions to cations, so they compare only between sites with like neighbours, and to about 0.03 electron. In our tests such counts followed large changes of a gradient, but not always those of about 10%.", "Where the asymmetry is near 1, Vzz's sign and axis say little.", "The remaining notes are on the crystal's structure and ground state.", "At its size, the gap in r²SCAN+rVV10 is typically 20 to 40% too narrow, by our tests, and can be under half the real one."]}, "run_times": {"this_property": ["r²SCAN+rVV10 single point with electric field gradients (12 atoms, 96 k-points): 26 s on 4 vCPUs (AMD EPYC).", "r²SCAN+rVV10 single point (12 atoms, 96 k-points): 30 s on 4 vCPUs (AMD EPYC).", "Together these used 3.7 vCPU-minutes."]}}